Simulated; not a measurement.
{"formula": "Sr2Pd2Ga3", "space_group": "C2/m", "property": "relaxed structure and formation energy", "method": {"name": "r²SCAN", "program": "dft", "known_error": "On alloys and other crystals with few anions or none in our tests, it missed measured formation enthalpies by 0.05 eV per atom and volumes by 1.5% on average. Its competing phases and elements may have used any of our builds. Put on one zero, their energies agreed within 0.13 meV per atom in nine of ten, but about one magnetic run in fifty ended in another state."}, "notes": ["A learned potential took the relaxation's first steps, and DFT finished it. No distortion of lower symmetry was looked for, except any that an order of spins or orbitals brings, so the crystal may be unstable against one.", "The hull is built from a list of measured and predicted phases of these elements, in the same method. Most of those were relaxed by a learned potential and then loosely by DFT, which in a few left the potential's cell as it was.", "In our tests the cohesive energies of 22 transition metals missed by 0.4 eV per atom on average, and a compound carries its elements' errors in proportion.", "The states at the Fermi level are averaged over about 0.1 eV.", "A label such as Ga1 counts that element's sites, in the structure's order.", "The formation energy is relative to fcc Sr (ferromagnetic in r²SCAN, unlike the real metal; the moments lower that metal by about 8 meV per Sr atom), fcc Pd (ferromagnetic in r²SCAN, unlike the real metal; the moments lower that metal by about 10 meV per Pd atom) and α-Ga."], "values": {"formation_energy_eV_per_atom": -0.635, "energy_above_hull_meV_per_atom": 77, "cohesive_energy_eV_per_atom": 3.54, "band_gap_eV": 0.0, "states_at_fermi_level_per_eV_per_atom": 0.4, "unenhanced_sommerfeld_coefficient_mJ_per_K2_per_mol_of_atoms": 0.94, "density_g_per_cm3": 5.96, "volume_Å3_per_atom": 23.77, "magnetic_order": "none", "dimensions_of_bonding": 3, "is_polar": false, "nearest_neighbours_Å": {"Ga–Ga": 2.49, "Pd–Ga": 2.55, "Sr–Pd": 3.16}, "neighbours": {"Sr": "5 Pd at 3.16 to 3.71 Å and 8 Ga at 3.18 to 3.76 Å", "Pd": "4 Ga (2 at 2.55 and 2 at 2.57 Å), 1 Pd at 2.86 Å and 5 Sr at 3.16 to 3.71 Å", "Ga1": "2 Ga at 2.57 Å, 4 Pd at 2.57 Å and 6 Sr (4 at 3.73 and 2 at 3.76 Å)", "Ga2": "2 Ga at 2.49 and 2.57 Å, 2 Pd at 2.55 Å and 5 Sr (1 at 3.18, 2 at 3.31 and 2 at 3.47 Å)"}, "lowest_mixture_of_other_formulas": [{"formula": "SrPdGa", "space_group": "P2_1/c", "share_of_atoms": 0.429, "formation_energy_eV_per_atom": -0.72, "structure_is_by_analogy": true}, {"formula": "SrGa2", "space_group": "P6/mmm", "share_of_atoms": 0.286, "formation_energy_eV_per_atom": -0.602, "structure_is_from": "the Materials Project"}, {"formula": "SrPd3Ga2", "space_group": "P6/mmm", "share_of_atoms": 0.286, "formation_energy_eV_per_atom": -0.812, "structure_is_from": "OQMD"}], "energy_above_that_mixture_meV_per_atom": 77}, "structure": {"cell": {"a": 11.439, "b": 4.284, "c": 6.947, "beta": 102.18}, "sites": [["Sr", "4i", 0.3212, 0, 0.2695], ["Pd", "4i", 0.4177, 0, 0.8141], ["Ga", "2a", 0, 0, 0], ["Ga", "4i", 0.0649, 0, 0.3772]], "relaxed_in": "r²SCAN", "before_relaxation": {"source": "a calculated one from the Alexandria database", "space_group": "C2/m", "cell": {"a": 11.514, "b": 4.304, "c": 6.981, "beta": 102.26}, "sites": [["Sr", "4i", 0.3234, 0, 0.2632], ["Pd", "4i", 0.4135, 0, 0.8137], ["Ga", "2a", 0, 0, 0], ["Ga", "4i", 0.072, 0, 0.3844]]}}, "notes_on_the_results": {"notes": ["Another structure of this formula, one from Alexandria in space group C2/m too but with its atoms arranged differently, lies 37 meV per atom below the crystal. That structure has a formation energy of −0.673 eV per atom and 22.1 Å³ per atom, and is listed with 7 atoms in its primitive cell. On its own mesh of k-points, that structure's gap is zero in r²SCAN.", "No moments survive from a start with parallel spins."]}, "run_times": {"relaxation_and_ground_state": ["The learned potential PET-MAD, first guess at the structure, which DFT may not use (7 atoms): 9 s on 4 vCPUs (Intel Xeon).", "r²SCAN single point, 3 runs (7 atoms): from 10 s (200 k-points, light settings) to 18 s (72 k-points, spin-polarised) on 4 vCPUs (Intel Xeon), summing to 45 s.", "r²SCAN single point (7 atoms, 576 k-points): 14 s on 16 vCPUs (Intel Xeon).", "r²SCAN relaxation (7 atoms, 288 k-points, 6 steps): 8 s on 16 vCPUs (AMD EPYC).", "r²SCAN single point with band energies (7 atoms, 288 k-points, bands at 396 k-points): 15 s on 16 vCPUs (Intel Xeon).", "Together these used 13 vCPU-minutes."]}}